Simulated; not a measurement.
{"formula": "Cs2RhAgH6", "space_group": "P-3m1", "property": "orbital make-up of the electronic states", "method": {"name": "r²SCAN, with Löwdin's projections of the states", "program": "our DFT code", "known_error": "In our tests on 61 crystals, our DFT code and VASP agreed within 0.05 eV on a centre and 1 point on a share nine times in ten, but another choice of orbitals often changes a share by 10 to 60% of itself, and typically moves a centre by 0.1 eV, or by 0.3 for an early metal's d and 0.7 for a metal's p."}, "notes": ["Our DFT code projects the states on free atoms' orbitals, made orthogonal by Löwdin's method, and our own script averages over energy, so counts and shares are approximate.", "A shell's centre is the mean energy of the middle 80% of its filled states, over all its element's atoms, and its marks are the means around their 10% and 90% points. Its count includes its share of the bonds, so a formally empty shell has one too.", "Energies are from the valence-band top, and states are counted down to −12 eV, or −17 for Cs 5p. A shell may have gaps between its marks, so its centre is a mean and needn't be a level. Weight in a distant band can pull a mark far out, and the centre too.", "The shares of the highest filled and the lowest empty state are means over any states that are degenerate with them. Those within 0.3 eV can differ, since a flatter band nearby can outweigh that state.", "The empty d shell of Cs isn't projected on, so the other atoms' shares take in part of that weight.", "These states are calculated without spin–orbit coupling, which would split Cs 5p.", "The remaining notes are on the crystal's structure and ground state.", "The gap in r²SCAN is typically 20 to 30% too narrow, by our tests."], "caution": "Some of these results are doubtful; see the notes after them.", "values": {"filled_shells": {"Cs 5p": {"electrons_per_atom": 6.0, "centre_eV": -8.12, "lower_mark_eV": -8.4, "upper_mark_eV": -7.7}, "Rh 4d": {"electrons_per_atom": 8.4, "centre_eV": -1.56, "lower_mark_eV": -4.6, "upper_mark_eV": -0.3}, "Ag 4d": {"electrons_per_atom": 9.9, "centre_eV": -2.65, "lower_mark_eV": -4.1, "upper_mark_eV": -0.8}, "H 1s": {"electrons_per_atom": 1.3, "centre_eV": -2.66, "lower_mark_eV": -5.2, "upper_mark_eV": -0.3}}, "shares_within_0.3_eV_of_the_valence_band_top_percent": {"H 1s": 43, "Rh 4d": 27, "Ag 4d": 25, "the rest": 5}, "shares_within_0.3_eV_of_the_conduction_band_bottom_percent": {"H 1s": 29, "Rh 4d": 20, "the rest": 50}, "shares_of_the_highest_filled_state_percent": {"H 1s": 67, "Ag 4d": 28, "the rest": 5}, "shares_of_the_lowest_empty_state_percent": {"H 1s": 25, "Rh 4d": 23, "the rest": 52}}, "structure": {"cell": {"a": 6.267, "c": 5.307}, "sites": [["Cs", "2d", "1/3", "2/3", 0.2577], ["Rh", "1a", 0, 0, 0], ["Ag", "1b", 0, 0, 0.5], ["H", "6i", 0.1272, 0.8728, 0.8217]], "relaxed_in": "r²SCAN", "starting_structure": "a calculated one from the Alexandria database"}, "ground_state": {"method": "r²SCAN", "program": "our DFT code", "energy_above_hull_meV_per_atom": 0, "magnetic_order": "none"}, "notes_on_the_results": {"notes": ["The highest energy at which Cs 5p holds most of the states is −7.81 eV, and the next band begins 1.95 eV above that.", "The rest of the states lies in shells that aren't named, such as most elements' outer s, or in no orbital, as between the atoms. At the conduction-band bottom it is so large that the named shells are a poor description. Most metals' empty p shells aren't projected on, so their neighbours' counts and shares take in part of that weight."]}, "run_times": {"this_property": ["Our DFT code, r²SCAN single point with density of states (10 atoms, 5×5×5 k-mesh, 1,100-point k-mesh for the density of states): 8 s on 16 vCPUs (Intel Xeon)."]}}